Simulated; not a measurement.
{"material": "amorphous SiO₂/largely crystalline HfO₂ with an oxide layer of 75% Ag and 25% C", "family": "dipole layers between amorphous silica and largely crystalline hafnia", "design": {"dopant": "C", "codopant": "Ag", "share": 75}, "added_cations_1e14_per_cm2": {"Ag": 5.44, "C": 1.81}, "method": "Learned potentials made this structure. NEP89 quenched the two films, and PET-MAD relaxed them, and then, with every mass set to 25 u, melted the middle of the stack at 5000 K, held it at 3200 K for 4.5 ps, cooled it to 1400 K in 9 ps and then to 100 K, and relaxed it. r²SCAN at 500 eV (PAW, Γ point, dipole correction) then relaxed it for up to 12 steps, towards 0.12 eV/Å. Atoms tagged 0 stayed where the potentials put them, and those tagged 2 moved as one body. The undoped stacks' and crystalline oxides' values were calculated beforehand in the DFT code, with the same PAW files. A threshold shift is the vacuum step of a blank, which is the same stack with a layer of HfO₂, less this stack's. In trials with C alone, no chain of bonds joined the silica to the hafnia in 12 of 16 cells. The shift of such a cell is that of two separate faces with the oxide between them, and not of a bonded gate stack. About half of the carbon was free CO₂.", "check_against_measurements": "This method missed its check: for six elements, differences between mean shifts were 0.32 V off, where 0.25 was allowed and predicting no change gives 0.44. That supports a large change's direction, and not its size. The other quantities are unchecked. No measured shift was compared for Ag. No measured shift was compared for C.", "limits": "There is no silicon channel, gate metal or fixed charge, and the layer was put at the interface by hand. The potentials have no explicit long-range electrostatics. PET-MAD's energies favour large dipoles more than r²SCAN's do, so it probably exaggerates differences between layers. The slab's free faces can set its gap. The melt's height is fixed by an assumed volume for each oxide, which the added thickness mostly repeats.", "note": "This is one small glass. Its step scatters from glass to glass by 0.6 to 1.2 V, depending on the layer, so only the mean of many is a prediction. A state's shares are as the DFT code divides it among the atoms, and another division would give other shares.", "zero_of_the_shifts": "The blank only adds HfO₂ to HfO₂, which should shift nothing, yet its vacuum step lies 0.26 ± 0.05 V from that of the stack with no layer, for an unknown cause. So the zero of these shifts is unsure by about that much, and those from the blank were mostly more negative than the measured ones.", "threshold_shift_of_all_cells_V": {"mean": -0.906, "standard_error": 0.093, "cells": 125, "mean_from_the_stack_with_no_layer": -0.631}, "r2SCAN": {"vacuum_step_hafnia_less_silica_eV": 1.128, "slab_gap_eV": 1.62, "highest_filled_state_shares": {"Si": 0.0, "O": 0.51, "Hf": 0.03, "Ag": 0.46, "C": 0.0}, "lowest_empty_state_shares": {"Si": 0.11, "O": 0.51, "Hf": 0.02, "Ag": 0.34, "C": 0.01}, "threshold_shift_V": -3.045, "largest_force_left_eV_per_angstrom": 0.418, "dopants": {"Ag": {"effective_coordination_number": 2.99, "oxygen_bond_angstrom": 2.267, "share_of_its_oxygens_on_Si": 0.07, "share_of_its_oxygens_on_Hf": 0.86}, "C": {"effective_coordination_number": 2.0, "oxygen_bond_angstrom": 1.163, "share_of_its_oxygens_on_Si": 0.0, "share_of_its_oxygens_on_Hf": 0.0}}, "Si_O_Si_bridges": 48, "oxygens_on_one_Si": 0, "O_O_bonds": 0}, "structure_from_the_learned_potentials": {"cell_angstrom": [10.5, 10.5, 29.0], "elements": "Si Si O O Si O Si O O O O O Si O O O Si O O O O Si O O Si O O O O O Si O O O O O O Si O O Si O O O Si O O O O O O Si O Si O O O Si O Si Si O Si Si Si Si Si O Si O Si O O O O Hf O Hf O O Hf O O Hf Hf Hf O Hf Hf O Hf O O O O O O O O Hf Hf O O O Hf Hf O Hf O O O O O Hf O O Hf Hf O O O Hf O O O O O Hf O O O Hf Hf O O O O Hf Hf Hf O O O O O Ag O Ag C C O Ag Ag O O O O Ag Ag", "tags": "111011001010100101001111001110011000111011100111001000000111101000000110222122221111121121111222212122212212221121122211112111211122212211212121111111111111111", "positions_angstrom": [[9.722, 7.375, 11.675], [9.886, 4.393, 11.349], [9.533, 7.511, 10.074], [8.092, 8.083, 7.754], [0.195, 2.775, 9.059], [6.857, 7.012, 10.529], [3.524, 4.917, 7.78], [3.116, 3.634, 6.835], [1.814, 9.59, 10.251], [4.098, 6.416, 5.288], [4.145, 3.331, 11.419], [0.769, 2.7, 5.859], [1.497, 9.454, 11.838], [2.774, 8.664, 6.258], [2.64, 6.227, 7.421], [7.675, 1.408, 9.691], [5.498, 5.743, 5.92], [0.176, 4.156, 9.953], [1.29, 6.825, 5.332], [4.812, 10.078, 5.852], [4.223, 8.569, 10.277], [4.323, 4.786, 10.658], [10.357, 5.851, 12.014], [3.746, 0.672, 10.804], [6.309, 0.128, 6.046], [5.06, 5.32, 7.426], [8.324, 7.695, 12.457], [3.942, 6.177, 11.476], [3.366, 4.683, 9.364], [6.863, 2.955, 7.489], [2.055, 2.389, 6.815], [5.212, 2.098, 9.295], [2.835, 8.636, 12.445], [10.346, 6.828, 7.673], [1.585, 2.335, 8.373], [8.13, 5.674, 8.767], [0.906, 0.445, 12.319], [7.422, 0.736, 11.156], [6.092, 1.49, 11.736], [6.619, 6.899, 5.864], [10.256, 1.486, 11.734], [10.398, 1.588, 10.123], [5.528, 8.065, 12.494], [3.594, 10.123, 8.287], [2.75, 7.057, 6.027], [8.288, 4.664, 11.151], [5.875, 4.725, 10.169], [7.14, 9.637, 11.082], [6.418, 1.572, 5.287], [9.166, 7.465, 5.432], [8.76, 0.931, 12.058], [3.431, 10.082, 6.68], [10.021, 4.987, 5.922], [7.791, 7.989, 6.147], [2.642, 0.963, 6.317], [6.151, 4.342, 5.313], [6.517, 0.387, 7.631], [4.095, 7.813, 11.716], [0.3, 8.429, 12.21], [3.371, 9.895, 9.843], [4.779, 1.928, 10.853], [9.66, 3.036, 7.842], [7.278, 5.49, 10.141], [9.029, 7.041, 8.593], [10.364, 6.546, 6.062], [6.956, 3.012, 5.856], [6.589, 1.735, 8.516], [8.534, 3.008, 5.46], [9.867, 3.431, 6.267], [10.257, 3.073, 12.271], [6.945, 8.146, 11.672], [7.341, 9.453, 5.593], [6.013, 7.376, 23.707], [8.406, 9.125, 21.7], [3.206, 0.375, 23.655], [5.596, 7.34, 18.254], [5.684, 2.126, 21.896], [9.823, 0.372, 22.185], [6.013, 0.376, 23.708], [3.156, 9.127, 21.698], [0.399, 7.483, 18.495], [9.469, 2.257, 18.055], [1.444, 1.809, 18.451], [3.091, 2.232, 19.503], [0.348, 3.826, 18.431], [7.157, 9.125, 23.285], [3.17, 5.799, 14.673], [8.081, 2.081, 19.548], [4.571, 7.376, 22.181], [7.02, 3.854, 19.843], [3.132, 9.038, 19.524], [1.155, 4.047, 16.434], [1.455, 9.454, 18.49], [5.684, 5.625, 21.895], [3.155, 2.127, 21.698], [0.764, 0.372, 23.711], [3.155, 5.629, 21.698], [1.079, 7.243, 16.461], [8.454, 3.877, 23.659], [8.16, 5.597, 19.561], [1.909, 5.623, 23.285], [6.013, 3.877, 23.709], [0.434, 9.124, 21.897], [1.841, 3.853, 19.853], [7.158, 5.625, 23.286], [1.909, 2.123, 23.285], [8.766, 5.772, 14.904], [7.158, 2.125, 23.286], [0.763, 3.874, 23.713], [3.204, 3.875, 23.654], [4.202, 8.782, 17.896], [4.388, 7.284, 20.003], [8.405, 2.127, 21.701], [2.322, 5.664, 16.386], [5.887, 5.502, 14.057], [3.205, 7.376, 23.657], [9.821, 7.373, 22.186], [4.572, 3.877, 22.181], [3.9, 0.39, 20.003], [9.561, 3.911, 20.062], [6.648, 5.56, 17.904], [2.928, 5.631, 19.657], [0.433, 5.624, 21.899], [10.105, 0.387, 16.055], [6.807, 2.331, 17.821], [9.55, 7.348, 20.057], [0.433, 2.124, 21.9], [5.613, 3.845, 18.351], [4.374, 3.965, 20.03], [9.49, 9.021, 18.053], [0.765, 7.373, 23.71], [1.91, 9.122, 23.284], [9.821, 3.873, 22.186], [4.127, 2.555, 17.869], [8.454, 7.376, 23.66], [8.455, 0.374, 23.658], [7.062, 0.329, 19.65], [8.059, 9.103, 19.524], [4.573, 0.377, 22.182], [0.044, 0.388, 18.105], [5.684, 9.126, 21.895], [9.596, 0.378, 19.958], [8.405, 5.628, 21.7], [3.967, 5.635, 17.799], [8.457, 3.489, 15.161], [7.95, 0.929, 16.508], [1.4, 5.657, 18.352], [0.398, 8.999, 15.533], [8.613, 4.627, 15.048], [5.59, 6.297, 14.843], [9.477, 5.616, 18.046], [0.642, 2.187, 15.583], [8.418, 7.404, 16.635], [5.461, 7.124, 15.659], [6.911, 8.758, 17.719], [6.998, 7.328, 19.791], [1.87, 7.421, 19.907], [5.424, 0.332, 17.874], [1.644, 5.85, 13.326]]}, "structure_after_r2SCAN": {"cell_angstrom": [10.5, 10.5, 29.0], "elements": "Si Si O O Si O Si O O O O O Si O O O Si O O O O Si O O Si O O O O O Si O O O O O O Si O O Si O O O Si O O O O O O Si O Si O O O Si O Si Si O Si Si Si Si Si O Si O Si O O O O Hf O Hf O O Hf O O Hf Hf Hf O Hf Hf O Hf O O O O O O O O Hf Hf O O O Hf Hf O Hf O O O O O Hf O O Hf Hf O O O Hf O O O O O Hf O O O Hf Hf O O O O Hf Hf Hf O O O O O Ag O Ag C C O Ag Ag O O O O Ag Ag", "tags": "111011001010100101001111001110011000111011100111001000000111101000000110222122221111121121111222212122212212221121122211112111211122212211212121111111111111111", "positions_angstrom": [[9.698, 7.351, 11.674], [9.856, 4.374, 11.351], [9.512, 7.514, 10.067], [8.092, 8.083, 7.754], [0.192, 2.768, 9.069], [6.834, 6.981, 10.518], [3.524, 4.917, 7.78], [3.116, 3.634, 6.835], [1.8, 9.562, 10.231], [4.098, 6.416, 5.288], [4.121, 3.294, 11.382], [0.769, 2.7, 5.859], [1.479, 9.426, 11.824], [2.774, 8.664, 6.258], [2.64, 6.227, 7.421], [7.672, 1.389, 9.679], [5.498, 5.743, 5.92], [0.17, 4.143, 9.958], [1.29, 6.825, 5.332], [4.812, 10.078, 5.852], [4.209, 8.542, 10.249], [4.314, 4.757, 10.664], [10.312, 5.834, 11.992], [3.734, 0.647, 10.787], [6.309, 0.128, 6.046], [5.06, 5.32, 7.426], [8.297, 7.67, 12.447], [3.934, 6.161, 11.448], [3.362, 4.676, 9.353], [6.863, 2.955, 7.489], [2.055, 2.389, 6.815], [5.203, 2.073, 9.276], [2.818, 8.609, 12.416], [10.346, 6.828, 7.673], [1.585, 2.335, 8.373], [8.13, 5.674, 8.767], [0.902, 0.424, 12.285], [7.408, 0.696, 11.138], [6.08, 1.452, 11.708], [6.619, 6.899, 5.864], [10.239, 1.457, 11.723], [10.391, 1.567, 10.108], [5.507, 8.04, 12.471], [3.594, 10.123, 8.287], [2.75, 7.057, 6.027], [8.262, 4.613, 11.111], [5.856, 4.699, 10.138], [7.115, 9.601, 11.044], [6.418, 1.572, 5.287], [9.166, 7.465, 5.432], [8.752, 0.872, 12.027], [3.431, 10.082, 6.68], [10.021, 4.987, 5.922], [7.791, 7.989, 6.147], [2.642, 0.963, 6.317], [6.151, 4.342, 5.313], [6.517, 0.387, 7.631], [4.08, 7.79, 11.694], [0.278, 8.413, 12.162], [3.355, 9.871, 9.843], [4.767, 1.9, 10.84], [9.66, 3.036, 7.842], [7.257, 5.463, 10.129], [9.029, 7.041, 8.593], [10.364, 6.546, 6.062], [6.956, 3.012, 5.856], [6.589, 1.735, 8.516], [8.534, 3.008, 5.46], [9.867, 3.431, 6.267], [10.202, 3.038, 12.248], [6.923, 8.117, 11.661], [7.341, 9.453, 5.593], [6.211, 6.197, 23.347], [8.603, 7.946, 21.34], [3.403, -0.804, 23.295], [5.794, 6.169, 17.931], [5.882, 0.947, 21.536], [10.02, -0.807, 21.825], [6.21, -0.803, 23.348], [3.354, 7.948, 21.338], [0.563, 6.252, 18.139], [9.661, 1.061, 17.689], [1.638, 0.63, 18.105], [3.304, 1.051, 19.14], [0.566, 2.608, 18.09], [7.355, 7.946, 22.925], [3.296, 4.775, 14.296], [8.263, 0.916, 19.186], [4.769, 6.197, 21.821], [7.225, 2.699, 19.467], [3.302, 7.85, 19.16], [1.36, 2.846, 16.046], [1.643, 8.278, 18.126], [5.882, 4.446, 21.535], [3.353, 0.948, 21.338], [0.961, -0.807, 23.351], [3.353, 4.45, 21.338], [1.307, 6.032, 16.098], [8.651, 2.698, 23.299], [8.369, 4.447, 19.19], [2.106, 4.444, 22.926], [6.21, 2.698, 23.349], [0.631, 7.945, 21.538], [2.044, 2.663, 19.503], [7.356, 4.446, 22.926], [2.106, 0.944, 22.925], [9.001, 4.766, 14.523], [7.355, 0.946, 22.926], [0.961, 2.695, 23.353], [3.402, 2.696, 23.294], [4.357, 7.555, 17.528], [4.576, 6.097, 19.646], [8.603, 0.948, 21.341], [2.549, 4.44, 16.054], [6.019, 4.782, 13.33], [3.403, 6.197, 23.297], [10.019, 6.194, 21.826], [4.77, 2.698, 21.821], [4.085, -0.796, 19.615], [9.766, 2.752, 19.674], [6.86, 4.418, 17.534], [3.132, 4.442, 19.304], [0.631, 4.444, 21.539], [10.292, -0.835, 15.694], [6.995, 1.155, 17.472], [9.744, 6.178, 19.708], [0.63, 0.945, 21.54], [5.824, 2.692, 17.978], [4.582, 2.783, 19.661], [9.672, 7.83, 17.69], [0.963, 6.194, 23.35], [2.108, 7.943, 22.924], [10.019, 2.694, 21.826], [4.302, 1.424, 17.488], [8.652, 6.197, 23.3], [8.652, -0.805, 23.298], [7.258, -0.833, 19.317], [8.255, 7.951, 19.197], [4.77, -0.802, 21.822], [0.238, -0.801, 17.764], [5.881, 7.947, 21.535], [9.798, -0.812, 19.596], [8.603, 4.448, 21.34], [4.193, 4.449, 17.428], [8.5, 2.602, 15.189], [8.065, -0.406, 16.19], [1.617, 4.441, 17.973], [0.622, 7.784, 15.217], [8.763, 3.683, 14.895], [5.731, 5.403, 14.275], [9.684, 4.531, 17.678], [0.757, 1.001, 15.254], [8.563, 6.571, 16.066], [5.623, 6.076, 15.223], [7.071, 7.63, 17.381], [7.196, 6.175, 19.444], [2.051, 6.216, 19.524], [5.545, -0.834, 17.421], [1.65, 5.562, 13.323]]}, "run_times": ["melt and quench of 2 cells with the learned potential PET-MAD, 64 runs (159 atoms): 2,135 to 7,452 s each on 4 vCPUs (AMD EPYC, Intel Xeon).", "r²SCAN relaxation, 126 runs (159 atoms): 114 to 886 s each on 16 vCPUs (AMD EPYC, Intel Xeon).", "HSE06 single point, 4 runs (159 atoms): 567 to 666 s each on 16 vCPUs (AMD EPYC, Intel Xeon)."]}